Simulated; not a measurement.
{"formula": "AcMg2TaN4", "space_group": "Pmn2_1", "property": "Bader charges", "method": {"name": "r²SCAN, with Bader's analysis of the density", "program": "our DFT code", "known_error": "In our tests on over 100 crystals, our DFT code's and VASP's mean charges of an element differed by 0.01 e in the median, and by about 0.3 e at most, in perchlorates, where our DFT code's match a calculation with all the electrons."}, "notes": ["A Bader charge is not an oxidation state: in a salt it's usually smaller, and in an alloy it also counts how the atoms share the space.", "Our own script averages the atoms' charges, and gives any maximum of the density on a bond between two like atoms of a non-metal or metalloid to those atoms.", "The values leave out spin–orbit coupling.", "The remaining notes are on the crystal's structure and ground state.", "The gap in r²SCAN is typically 20 to 30% too narrow, by our tests."], "structure": {"cell": {"a": 7.595, "b": 5.827, "c": 5.576}, "sites": [["Mg", "4b", 0.2492, 0.171, 0], ["Ac", "2a", 0, 0.3091, 0.4876], ["Ta", "2a", 0, 0.7004, 0.0045], ["N", "2a", 0, 0.3647, 0.9615], ["N", "2a", 0, 0.7315, 0.3527], ["N", "4b", 0.2083, 0.842, 0.8681]], "relaxed_in": "r²SCAN", "starting_structure": "a calculated one from the Alexandria database"}, "values": {"mean_charges_e": {"Mg": 1.69, "Ac": 2.04, "Ta": 2.42, "N": -1.96}, "mean_basin_volumes_Å3": {"Mg": 5.5, "Ac": 23.8, "Ta": 12.3, "N": 19.1}}, "ground_state": {"method": "r²SCAN", "program": "our DFT code", "energy_above_hull_meV_per_atom": 6, "magnetic_order": "none"}, "run_times": {"this_property": ["Our DFT code, r²SCAN single point with Bader charges (16 atoms, 150 k-points): 66 s on 4 vCPUs (Intel Xeon)."]}}